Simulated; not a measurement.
{"formula": "YSi2", "space_group": "I4_1/amd", "property": "dilute substitutional solute", "of": {"solute": "Au"}, "method": {"name": "r²SCAN supercell, relaxed in a fixed cell and corrected for its strain", "program": "dft", "known_error": "In pure non-magnetic metals, plain r²SCAN missed 22 measured heats of solution by 0.13 eV on average and up to 0.5, 32 changes of volume by 0.6 Å³ and up to 3.8, with transition metals' the worst, and 18 bindings with a vacancy by 0.07 eV and up to 0.2, and all three heats at saturation were 0.3 to 0.7 eV too high; no compound was checked."}, "notes": ["One atom of Au took the place of one of Si or Y in a supercell of 54 atoms that repeats every 11.1 Å, and the atoms were relaxed in the fixed cell. Each of two unlike sites was calculated.", "No site between the atoms was calculated. Each relaxation kept its starting symmetry, so a lower form with less would have been missed. Zero-point motion and the entropy of vibrations are left out.", "Only the kinds of vacancy beside the solute were calculated, and the host's commonest may be another."], "caution": "The crystal's structure or ground state is in some doubt; see the notes after the results.", "structure": {"origin_choice": 2, "cell": {"a": 4.01, "c": 14.324}, "sites": [["Y", "4a", 0, 0.75, 0.125], ["Si", "8e", 0, 0.25, 0.2922]], "relaxed_in": "r²SCAN", "starting_structure": "a calculated one from the Materials Project"}, "values": {"replaces": "Si", "heat_of_solution_from_its_element_eV": -1.85, "chemical_potential_of_the_replaced_atom_for_that_heat_from_its_element_eV": 0.0, "heat_of_solution_at_saturation_eV": -0.64, "change_of_volume_Å3_per_solute_atom": 2.2, "strongest_binding_with_a_neighbouring_vacancy_eV": -0.59, "that_vacancy_is_of": "Si"}, "ground_state": {"method": "r²SCAN", "program": "dft", "energy_above_hull_meV_per_atom": 78, "magnetic_order": "none"}, "notes_on_the_results": {"notes": ["Its heat of solution on Si is −1.85 eV, counted from fcc Au (space group Fm-3m), so dissolving it gives off heat. That is for the growth of the host that favours the solute most, with a chemical potential, counted from the element at 0 K, of 0.00 eV for Si, in equilibrium with solid Y₃Si₅ from our own calculations. It would be 2.36 eV on Y, in the growth that favours each. At saturation the heat on Si is −0.64 eV, with chemical potentials, counted from the elements at 0 K, of −1.21 eV for Au and 0.00 eV for Si, in equilibrium with solid Y₂AuSi₃ from OQMD. That heat depends on how stable solid Y₂AuSi₃ really is, for which only a predicted structure was used. With little or no cost even then, it may dissolve far beyond the dilute limit, or form a compound that isn't listed. The host lies 78 meV per atom above its competing phases, which set the chemical potentials. Its own atoms' are on average that much higher, and one element's may be several times that, which would shift the heats.", "Relaxing moves the nearest atoms: 3 Si by 0.04 Å outwards on average. By the cell's stress and the host's bulk modulus, each atom of Au would swell the crystal by 2.2 Å³, or 12% of a mean atom's volume. No moment was put on the solute.", "Its binding energy with a vacancy of Si at 2.37 Å is −0.59 eV, so they repel. There the Au, which is on Si, moves 0.30 Å towards the empty site. With other neighbours it is −0.87 eV for Si at 2.34 Å. Each is counted from the solute and the vacancy in cells of their own, with every cell corrected for its strain.", "The remaining notes are on the crystal's structure and ground state.", "Learned potentials relaxed some other structures of this formula and put them higher, and DFT didn't calculate them, so one may still be lower."]}, "run_times": {"this_property": ["Choice of a supercell: 2 s on 16 vCPUs (Intel Xeon).", "r²SCAN single point, 3 runs (6 atoms, 1,152 k-points): 6 to 14 s each on 4 vCPUs, summing to 32 s.", "r²SCAN single point, 5 runs (128 k-points): from 64 s (54 atoms) to 2.2 min (53 atoms) on 16 vCPUs (AMD EPYC), summing to 6.8 min.", "r²SCAN relaxation in a fixed cell, 10 runs (16 k-points): from 19 s (54 atoms, 4 steps) to 51 s (53 atoms, 10 steps) on 16 vCPUs (AMD EPYC), summing to 5.0 min.", "Together these used 3.2 vCPU-hours.", "Its runs, timed or not, include those on the perfect crystal, but not any shared ones behind its elements' energies and its competing phases."]}}